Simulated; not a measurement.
{"formula": "Ca3AuSn3Ge2", "space_group": "P-62m", "property": "electric field gradients and quadrupole couplings", "method": {"name": "r²SCAN", "program": "dft", "known_error": "These runs use's own PAW data, which differ from the ground state's."}, "notes": ["The gradients are for atoms at rest. Vzz is the tensor's principal value of largest size. A coupling is the size of eQVzz/h, for the isotope's tabulated quadrupole moment Q (Stone, IAEA, INDC(NDS)-0833, 2021).", "Spin–orbit coupling is left out, which can move the gradients at and beside Au and Sn. In our tests it moved some heavy elements' by next to nothing, and Bi's in Bi₂Se₃ by over half."], "caution": "Some of these results are doubtful; see the notes after them.", "values": {"sites": {"Ca": {"Vzz_1e21_V_per_m2": -0.29, "asymmetry": 0.96, "isotope": "43Ca", "quadrupole_coupling_size_MHz": 0.289, "highest_NQR_line_MHz": 0.056}, "Au": {"Vzz_1e21_V_per_m2": -6.02, "asymmetry": 0.0, "Vzz_axis": "along c", "isotope": "197Au", "quadrupole_coupling_size_MHz": 79.7, "highest_NQR_line_MHz": 39.8}, "Sn": {"Vzz_1e21_V_per_m2": -8.89, "asymmetry": 0.55}, "Ge": {"Vzz_1e21_V_per_m2": -14.9, "asymmetry": 0.0, "isotope": "73Ge", "quadrupole_coupling_size_MHz": 70.7, "highest_NQR_line_MHz": 11.8}}}, "structure": {"cell": {"a": 7.598, "c": 4.433}, "sites": [["Ca", "3f", 0.4054, 0, 0], ["Au", "1a", 0, 0, 0], ["Sn", "3g", 0.7467, 0, 0.5], ["Ge", "2d", "1/3", "2/3", 0.5]], "relaxed_in": "r²SCAN", "starting_structure": "a calculated one from the Alexandria database"}, "ground_state": {"method": "r²SCAN", "program": "dft", "energy_above_hull_meV_per_atom": 69, "magnetic_order": "none"}, "notes_on_the_results": {"notes": ["By Löwdin's projections in the DFT code, Au's d orbitals hold 9.63 electrons, and dxy + dx²−y² − (dxz + dyz)/2 − dz² is +0.04, with z along the axis of Vzz. These counts move charge from anions to cations, so they compare only between sites with like neighbours, and to about 0.03 electron. A positive imbalance makes Vzz more positive, but uneven p orbitals, which aren't counted, often outweigh it.", "The gradient at Au is less sure than the known error says. Those of linear gold(I) were 11 to 38% too small, and those of square-planar gold(III) up to 1.9 mm/s off, most of all where the measured one is near zero.", "At Ca, Sn and Ge, a coarser mesh of k-points may change the gradient by up to a quarter, or by 0.04 × 10²¹ V/m² where it is small.", "Where the asymmetry is near 1, Vzz's sign and axis say little."]}, "run_times": {"this_property": ["r²SCAN single point with electric field gradients (9 atoms, 2,299 k-points): 60 s on 4 vCPUs (Intel Xeon).", "r²SCAN single point with electric field gradients on a coarser k-mesh as a check (9 atoms, 1,134 k-points): 83 s on 4 vCPUs (Intel Xeon).", "r²SCAN single point (9 atoms, 539 k-points): 35 s on 4 vCPUs (AMD EPYC).", "Together these used 12 vCPU-minutes."]}}